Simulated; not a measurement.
{"step": "Hf(CH3NCH2)(N(CH3)2)3* → Hf(N(CH3)2)3* + CH3NCH2*", "face": "HfN(100)", "about": "Part of a network of reactions for the thermal atomic layer deposition of HfN on itself. The slab was cut from the crystal at rev-vdW-DF2's lattice (a = 4.529 Å), and is 6.9 Å thick, with its lowest 50% of atoms held and Hf and N outermost. In rev-vdW-DF2 it had the lowest surface energy of 6 endings with the film's own formula, of 6 low-index faces that aren't polar, each in its smallest cell. In rev-vdW-DF2's tests of this slab with Cl, CO and an adatom, a finer k-mesh than the energies' moved an energy of adsorption by up to 0.02 eV (1.1%), a wider cell (where the site was the same) by 0.01 eV (0.6%), and more held layers by 0.07 eV (3.0%), where the percentages are of those energies' mean size. Its low work function can bring the program's warning of density in the vacuum, but 7.5 Å more vacuum moved the energies of NH₃, NH₂ and Br by at most 0.001 eV (0.1% of their binding). Vibrations are taken on a rigid slab, so by the reduced mass the stretch of a bond to one of its N, other than H's, can be a quarter or more too low.", "method": "Plane-wave PAW DFT in our DFT code. rev-vdW-DF2 made the structures and vibrations, from starts that learned potentials proposed, and r²SCAN+rVV10, optB88-vdW and RPBE are single points on those structures. optB88-vdW is close kin to rev-vdW-DF2, so their agreement shows little, and RPBE has no dispersion, so it binds large fragments too weakly. A star marks what is adsorbed. Each fragment is alone in its cell on a clean face, where a film that grows is crowded and rough. Energies are electronic, with no zero-point energy unless they say so. The slab is Hf60N60, with its lowest 60 atoms held, in a cell of 1.54 nm² by 25 Å, with a dipole correction. Its k-mesh is 2×2 shifted for structures and 3×3 shifted for energies, which are extrapolated from a Gaussian smearing of 0.2 eV. Each energy had a search for lower electronic states. rev-vdW-DF2's also tested for a magnet, and the other methods have spin only where it found one. Wavenumbers are with the slab held still, so by the reduced mass the stretch of a bond to one of its atoms is too low, by up to about half where that atom is much the lighter. Reactants and products are each at their lowest found, and apart, from runs that aren't among those timed here. Atoms count as bonded within 1.22 times the sum of their covalent radii plus 0.1 Å, and hollows of different stacking aren't told apart.", "search": "The learned potential PET-MAD began 18 scans and 40 guesses with the bonds half made, and refined the lowest, which it also tried at 24 other places. Another learned potential climbed from 32 copies of the lowest tops. A second search began from a low pose of Hf(CH3NCH2)(N(CH3)2)3* that DFT had relaxed. DFT tried 1 of the lowest paths, and a lower one may exist. Moves between sites and conformers are taken to be faster than the step. One calculator jumped between all these structures, which is the likely cause of any warning on its trajectory's energy.", "known_errors": ["Against 15 barriers of small molecules on Ru, Rh, Ir and NiAl, derived from measurements (three are those of functionals that match molecular beams, one of them RPBE), the mean absolute error was 0.41 eV (46% of the mean size) in rev-vdW-DF2, 0.50 (55%) in r²SCAN+rVV10, 0.35 (39%) in optB88-vdW and 0.16 (18%) in RPBE. On average rev-vdW-DF2 put the 7 from the gas 0.56 eV (77%) too low, the 5 splittings on the surface 0.29 eV (31%) too low and the 3 recombinations 0.28 eV (22%) too high. In rev-vdW-DF2, 29 differences between them of over 0.2 eV (0.87 on average) were 58% off, and 86% had the right sign. So rev-vdW-DF2 missed our pass mark (0.2 eV and 25%, with differences under 50% off and 85% right in sign). RPBE met it. Trends between faces are barely tested. No measured case had a halogen, a precursor or a large ligand, or was on Mo or a silicide.", "In all 26 whole reactions that were checked against tabulated enthalpies (of metal halides, carbonyls and RuO₄), all four methods put the way from the gaseous precursor to the film too far uphill, by a mean 1.6 to 1.9 eV a molecule (47% to 57% of the mean size). Their spread doesn't show this error, and how it's shared among the steps is unknown.", "A random 162 steps were searched again on PET-MAD alone, about three times as hard and from another seed. In rev-vdW-DF2 its top was over 0.1 eV lower (about 14% of a typical barrier) in 24, and that much higher in 11. Only 10 of the lower ones were converged saddles that lead to the products, and those were at most 0.5 eV lower.", "As a test of the program alone, VASP made r²SCAN+rVV10 single points on the same structures for 1099 steps of smaller fragments without spin. Its barriers differed from our DFT code's by a mean 0.004 eV (0.6% of their mean size), and by at most 0.03."], "outcome": "On the lowest proposed path DFT found no saddle, and its start relaxed straight to the products. The top is no stationary point: DFT relaxed it with its reacting coordinates held where PET-MAD's path was highest, and with springs on any other bond within the adsorbate that was about to part.", "top_above_the_reactants_eV": {"rev-vdW-DF2": 1.29, "r²SCAN+rVV10": 1.31, "optB88-vdW": 1.24, "RPBE": 1.24, "range": "0.07 eV, 6% of their mean size (0.07 eV without RPBE)"}, "reaction_energy_eV": {"rev-vdW-DF2": 0.69, "r²SCAN+rVV10": 0.59, "optB88-vdW": 0.59, "RPBE": 0.11, "range": "0.58 eV, 117% of their mean size (0.10 eV without RPBE)", "signs": "agree"}, "rates": {"about": "By transition-state theory, at kT/h over the highest in free energy of the top and the two sides, with no tunnelling, diffusion or count of equivalent paths. Where two fragments meet, a constant is per site, and is to be multiplied by both coverages. The adsorbate's atoms vibrate harmonically on a rigid slab, with imaginary modes and those under 50 cm⁻¹ raised to that, which understates the entropy of what is loosely bound.", "°C": [200, 300, 400], "forward": {"rev-vdW-DF2_zero_point_change_to_the_top_eV": -0.04, "rev-vdW-DF2_prefactor_over_the_top_at_300_°C_per_s": "7.7e+12", "log10_rate_constant_per_s": {"rev-vdW-DF2": [-0.5, 1.9, 3.5], "r²SCAN+rVV10": [-0.6, 1.7, 3.4], "optB88-vdW": [0.0, 2.3, 3.9], "RPBE": [0.0, 2.3, 3.9], "range": [0.6, 0.6, 0.5], "range_without_RPBE": [0.6, 0.6, 0.5]}}, "backward": {"rev-vdW-DF2_zero_point_change_to_the_top_eV": 0.05, "rev-vdW-DF2_prefactor_over_the_top_at_300_°C_per_s": "3.6e+11", "log10_rate_constant_per_s": {"rev-vdW-DF2": [4.7, 5.8, 6.7], "r²SCAN+rVV10": [3.4, 4.8, 5.8], "optB88-vdW": [4.1, 5.4, 6.3], "RPBE": [-1.0, 1.2, 2.7], "range": [5.7, 4.6, 4.0], "range_without_RPBE": [1.3, 1.0, 0.9]}}}, "in_rev-vdW-DF2": {"apart": {"Hf(CH3NCH2)(N(CH3)2)3*": "Hf to 4 Hf and 1 N; C to 1 Hf; N to 1 Hf (×3)", "Hf(N(CH3)2)3*": "Hf to 4 Hf and 1 N; N to 1 Hf (×2)", "CH3NCH2*": "C to 1 Hf; N to 1 Hf"}, "along_the_path": {"top": {"eV_against_the_top_on_the_structures_mesh": 0.0, "parting_Hf1–N5_Å": 3.38, "bonded": "Hf to 4 Hf and 1 N; C to 1 Hf; N to 2 Hf; N to 1 Hf (×2)"}, "after": {"eV_against_the_top_on_the_structures_mesh": -0.07, "parting_Hf1–N5_Å": 3.28, "bonded": "Hf to 4 Hf and 1 N; C to 1 Hf; N to 1 Hf (×3)"}}, "at_the_top": {"bonds_to_the_slab_Å": {"Hf1–N(s)": [2.24], "Hf1–Hf(s)": [3.16, 3.25, 3.25, 3.29], "C2–Hf(s)": [2.35], "N5–Hf(s)": [2.19, 2.81], "N14–Hf(s)": [2.31], "N23–Hf(s)": [2.33]}, "own_bonds_Å": {"C2–N5": 1.47, "N5–C6": 1.45, "Hf1–N14": 2.25, "C10–N14": 1.47, "Hf1–C15": 2.77, "N14–C15": 1.47, "Hf1–N23": 2.22, "C19–N23": 1.47, "N23–C24": 1.47, "Hf1–C28": 2.81, "Hf1–N32": 2.04, "C28–N32": 1.45, "N32–C33": 1.44}, "bader_charge_e": -1.16, "bader_charges_e": {"Hf1": 1.86, "C2": -0.09, "N5": -1.12, "C6": 0.33, "C10": 0.33, "N14": -1.21, "C15": 0.27, "C19": 0.3, "N23": -1.21, "C24": 0.3, "C28": 0.32, "N32": -1.17, "C33": 0.37}, "work_function_eV": {"clean": 2.87, "with_it": 2.64}, "d_band_centre_of_the_bonded_atoms_when_clean_eV": 1.44, "largest_move_of_a_slab_atom_Å": 0.25, "wavenumbers_cm-1": "39 59 62 69 81 90 93 112 123 136 146 158 163 179 193 198 207 216 223 244 245 252 264 267 276 283 297 311 316 344 383 394 413 420 473 491 504 509 549 846 892 896 914 973 1015 1027 1045 1051 1057 1058 1063 1067 1086 1096 1113 1113 1115 1116 1155 1190 1191 1195 1239 1359 1364 1375 1383 1386 1388 1393 1397 1406 1407 1411 1413 1421 1422 1423 1428 1434 1437 1444 1460 1464 1471 2741 2764 2821 2823 2838 2854 2856 2858 2863 2866 2869 2875 2880 2890 2892 2899 2907 2925 2936 2969 2999 3000 3038", "structure_Å": "Hf1 0.00 0.00 2.27; C2 -0.21 -4.30 2.28; H3 -0.48 -4.83 3.21; H4 0.83 -3.95 2.39; N5 -1.12 -3.18 2.01; C6 -2.37 -3.43 2.70; H7 -2.72 -4.48 2.54; H8 -2.26 -3.29 3.79; H9 -3.18 -2.77 2.35; C10 -2.48 2.27 2.92; H11 -3.58 2.33 2.88; H12 -2.07 3.14 2.38; H13 -2.18 2.36 3.99; N14 -2.01 1.02 2.32; C15 -2.66 -0.08 3.05; H16 -2.70 0.11 4.14; H17 -2.12 -1.04 2.89; H18 -3.69 -0.27 2.69; C19 2.54 1.59 2.87; H20 2.51 1.58 3.97; H21 2.94 0.63 2.51; H22 3.25 2.40 2.57; N23 1.21 1.86 2.29; C24 0.74 3.12 2.90; H25 1.49 3.91 2.75; H26 0.58 3.02 3.99; H27 -0.20 3.44 2.43; C28 0.25 -0.12 5.07; H29 1.06 0.32 5.69; H30 -0.37 0.73 4.72; H31 -0.40 -0.73 5.74; N32 0.77 -0.88 3.95; C33 1.64 -1.95 4.37; H34 2.49 -1.56 4.98; H35 2.06 -2.46 3.49; H36 1.12 -2.71 4.98; Hf(s) -2.08 1.05 0.01; Hf(s) 1.10 1.87 -0.03; Hf(s) -1.24 -2.13 0.10; Hf(s) 1.89 -1.28 -0.05; N(s) -0.12 -0.09 0.04; Hf(s) -0.48 -5.14 0.10"}}, "notes": ["Whatever has over nine atoms other than H is in a wider cell than the rest. Each energy is taken against its own cell's clean slab."], "run_times": ["a search for a fragment's poses with the learned potential PET-MAD (156 atoms): 1,415 s on 16 vCPUs (Intel Xeon).", "a search for a step's saddles with the learned potential PET-MAD, 2 runs (156 atoms): 2,074 to 2,137 s each on 16 vCPUs (Intel Xeon).", "rev-vdW-DF2 search for a saddle and its ends in our DFT code, with the learned potential PET-MAD choosing the steps, 3 runs (156 atoms): 1,401 to 3,329 s each on 16 vCPUs (AMD EPYC, Intel Xeon).", "rev-vdW-DF2 relaxation of a slab in our DFT code (120 atoms): 125 s on 16 vCPUs (AMD EPYC).", "a run of our DFT code that needed more memory, 2 runs (120 to 156 atoms): 320 to 1,107 s each on 16 vCPUs (AMD EPYC, Intel Xeon).", "rev-vdW-DF2 single point on a slab in our DFT code, with a search for lower electronic states, 2 runs (120 to 156 atoms): 620 to 928 s each on 32 vCPUs (AMD EPYC).", "r²SCAN+rVV10 single point on a slab in our DFT code, with a search for lower electronic states, 2 runs (120 to 156 atoms): 761 to 899 s each on 16 vCPUs (AMD EPYC, Intel Xeon).", "optB88-vdW single point on a slab in our DFT code, with a search for lower electronic states, 2 runs (120 to 156 atoms): 219 to 230 s each on 16 vCPUs (AMD EPYC).", "RPBE single point on a slab in our DFT code, with a search for lower electronic states, 2 runs (120 to 156 atoms): 162 to 217 s each on 16 vCPUs (AMD EPYC).", "rev-vdW-DF2 single point on a slab in our DFT code, with a search for lower electronic states (120 atoms): 70 s on 16 vCPUs (AMD EPYC).", "searches for saddles and their ends with a learned potential, and not DFT (156 atoms): 43 s on one shared H100.", "rev-vdW-DF2 force constants of an adsorbate by finite differences in our DFT code, 6 runs (156 atoms): 1,534 to 5,625 s each on 16 vCPUs (AMD EPYC, Intel Xeon)."]}